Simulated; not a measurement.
{"formula": "Ni2MnAl", "space_group": "Fm-3m", "property": "magnetocrystalline anisotropy and orbital moments", "method": {"name": "r²SCAN with spin–orbit coupling, by second variation with a local stand-in for r²SCAN's exchange–correlation kernel in the spins' response", "program": "dft", "known_error": "We haven't tested its orbital moments against measurements."}, "notes": ["Orbital moments are means over a site's atoms, within atomic spheres, in second variation, and positive where parallel to the atom's spin.", "The finest k-mesh has 729 points, with 40 empty bands and a smearing of 0.1 eV.", "The remaining notes are on the crystal's structure and ground state.", "r²SCAN can give a metal moments that are too large, or that the real one lacks, and can choose the wrong order."], "values": {"anisotropy_constant_MJ_per_m3": null, "spin_magnetisation_T": 1.18, "orbital_moments_μB": {"spins along a": {"Ni": 0.032, "Mn": 0.011}}}, "structure": {"cell": {"a": 5.766}, "sites": [["Ni", "8c", 0.25, 0.25, 0.25], ["Mn", "4a", 0, 0, 0], ["Al", "4b", 0.5, 0.5, 0.5]], "relaxed_in": "r²SCAN", "starting_structure": "a calculated one from the Materials Project"}, "ground_state": {"method": "r²SCAN", "program": "dft", "energy_above_hull_meV_per_atom": 0, "magnetic_order": "ferromagnetic"}, "notes_on_the_results": {"notes": ["Spin–orbit coupling is added to the collinear state by second variation. In r²SCAN the spin moments within atomic spheres are Ni 0.63, Mn 3.64, Al −0.04 μB.", "The crystal and its order are cubic, so to second order in the coupling no direction is favoured. The fourth-order constant that is left isn't calculated. In a metal it is usually some hundredths of a MJ/m³, but can be much more where an atom has a large orbital moment."]}, "run_times": {"this_property": ["r²SCAN single point with force-theorem magnetic anisotropy (4 atoms, 9×9×9 k-mesh, spin-polarised): 14 s on 4 vCPUs (Intel Xeon)."]}}